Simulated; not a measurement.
{"formula": "C14H15N3OS", "space_group": "P2_1", "property": "relaxed structure and formation energy", "method": {"name": "r²SCAN+rVV10", "program": "dft", "known_error": "On molecular and organic crystals with hydrogen in our tests, none with a Hubbard U, it put 14 formation energies 0.1 eV per atom below their measured enthalpies, and made volumes 5% too small, on average. Its competing phases and elements may have used any of our builds. Put on one zero, their energies agreed within 0.13 meV per atom in nine of ten, but about one magnetic run in fifty ended in another state."}, "notes": ["The hull is built from a list of measured and predicted phases of these elements, in the same method. Most of those were relaxed by a learned potential and then loosely by DFT, which in a few left the potential's cell as it was.", "The formation energy leaves out zero-point energy, which matters with so much hydrogen.", "The cohesive energy is relative to free atoms, and not to free molecules.", "An organic compound can lie far above the hull and still keep, since its bonds change only over high barriers.", "The groups are judged by their atoms' distances, and leave out bonds to metals.", "A label such as C1 counts that element's sites, in the structure's order.", "The formation energy is relative to graphite, H₂ molecules, O₂ molecules, N₂ molecules and orthorhombic S₈.", "Our list of phases has no other structure of this formula, so none was compared.", "In a crystal of molecules, the gap in r²SCAN+rVV10 was typically 35 to 45% narrower than by G₀W₀ in our tests."], "structure": {"cell": {"a": 6.243, "b": 7.314, "c": 13.79, "beta": 102.28}, "sites": [["C", "2a", 0.0276, 0, 0.2169], ["C", "2a", 0.0365, 0.8807, 0.3814], ["C", "2a", 0.032, 0.0067, 0.4687], ["C", "2a", 0.1428, 0.0539, 0.139], ["C", "2a", 0.2165, 0.1774, 0.9826], ["C", "2a", 0.2426, 0.9488, 0.6801], ["C", "2a", 0.3297, 0.5492, 0.2671], ["C", "2a", 0.3469, 0.007, 0.1244], ["C", "2a", 0.3541, 0.0285, 0.6114], ["C", "2a", 0.3551, 0.9213, 0.7765], ["C", "2a", 0.3666, 0.0332, 0.3536], ["C", "2a", 0.3649, 0.1515, 0.4449], ["C", "2a", 0.3889, 0.0779, 0.0352], ["C", "2a", 0.4252, 0.4723, 0.1951], ["H", "2a", 0.0465, 0.4382, 0.4782], ["H", "2a", 0.0673, 0.6276, 0.5587], ["H", "2a", 0.0713, 0.9115, 0.6595], ["H", "2a", 0.1291, 0.7565, 0.4076], ["H", "2a", 0.1289, 0.345, 0.6571], ["H", "2a", 0.1586, 0.5916, 0.2489], ["H", "2a", 0.2075, 0.2523, 0.9141], ["H", "2a", 0.2721, 0.8596, 0.8299], ["H", "2a", 0.282, 0.2808, 0.4202], ["H", "2a", 0.3314, 0.4512, 0.1205], ["H", "2a", 0.429, 0.1142, 0.2994], ["H", "2a", 0.4633, 0.9243, 0.1751], ["H", "2a", 0.4733, 0.9143, 0.3745], ["H", "2a", 0.4679, 0.6825, 0.5172], ["H", "2a", 0.4583, 0.5577, 0.9882], ["O", "2a", 0.1735, 0.4769, 0.8043], ["N", "2a", 0.1455, 0.9694, 0.3106], ["N", "2a", 0.253, 0.063, 0.5144], ["N", "2a", 0.4337, 0.5765, 0.3611], ["S", "2a", -0.001, 0.6819, 0.9593]], "relaxed_in": "r²SCAN+rVV10", "before_relaxation": {"source": "a measured one from the Crystallography Open Database", "space_group": "P2_1", "cell": {"a": 6.278, "b": 7.574, "c": 13.906, "beta": 101.88}, "sites": [["C", "2a", 0.0256, 0, 0.2178], ["C", "2a", 0.0336, 0.8862, 0.3816], ["C", "2a", 0.0354, 0.0043, 0.4689], ["C", "2a", 0.1404, 0.0568, 0.1398], ["C", "2a", 0.2117, 0.1844, 0.9861], ["C", "2a", 0.2503, 0.9492, 0.6777], ["C", "2a", 0.33, 0.5526, 0.2708], ["C", "2a", 0.3407, 0.0122, 0.1236], ["C", "2a", 0.3579, 0.0268, 0.6088], ["C", "2a", 0.3598, 0.9262, 0.7727], ["C", "2a", 0.3625, 0.0337, 0.3521], ["C", "2a", 0.3658, 0.1443, 0.4425], ["C", "2a", 0.3805, 0.0857, 0.0345], ["C", "2a", 0.4232, 0.4768, 0.1998], ["H", "2a", 0.0299, 0.4414, 0.4818], ["H", "2a", 0.0525, 0.6113, 0.552], ["H", "2a", 0.1028, 0.9131, 0.6583], ["H", "2a", 0.1101, 0.7744, 0.4036], ["H", "2a", 0.1185, 0.3575, 0.6501], ["H", "2a", 0.1829, 0.5901, 0.2523], ["H", "2a", 0.2116, 0.2452, 0.9263], ["H", "2a", 0.2876, 0.8757, 0.8198], ["H", "2a", 0.2921, 0.2582, 0.423], ["H", "2a", 0.343, 0.4597, 0.1346], ["H", "2a", 0.4182, 0.1041, 0.3025], ["H", "2a", 0.442, 0.9404, 0.1667], ["H", "2a", 0.4588, 0.93, 0.3694], ["H", "2a", 0.4815, 0.6698, 0.5254], ["H", "2a", 0.4887, 0.5676, 0.9885], ["O", "2a", 0.1727, 0.4724, 0.8041], ["N", "2a", 0.1411, 0.9743, 0.3107], ["N", "2a", 0.2572, 0.0548, 0.5125], ["N", "2a", 0.4324, 0.5773, 0.3647], ["S", "2a", 0.0011, 0.6859, 0.9542]]}}, "values": {"formation_energy_eV_per_atom": -0.075, "energy_above_hull_meV_per_atom": 205, "cohesive_energy_eV_per_atom": 4.88, "band_gap_eV": 2.92, "gap_is_direct": false, "least_direct_gap_eV": 2.93, "density_g_per_cm3": 1.48, "volume_Å3_per_atom": 9.05, "magnetic_order": "none", "covalent_groups_of_non_metals_per_formula_unit": {"C14H15N3OS": 1}, "dimensions_of_bonding": 0, "is_polar": true, "nearest_neighbours_Å": {"C–H": 1.08, "C–O": 1.24, "C–N": 1.34, "C–C": 1.37, "C–S": 1.71}, "neighbours": {"C1": "1 O at 1.24 Å, 1 N at 1.36 Å and 1 C at 1.47 Å", "C2, C3, C11 and C12": "2 H at 1.09 to 1.10 Å (107 to 110° apart), 1 N at 1.45 to 1.46 Å and 1 C at 1.52 to 1.53 Å (N–C–C 110 to 112°)", "C4": "2 C at 1.38 and 1.47 Å (131° apart) and 1 S at 1.73 Å", "C5": "1 H at 1.08 Å, 1 C at 1.37 Å and 1 S at 1.71 Å (C–C–S 112°)", "C6, C8, C10, C13 and C14": "1 H at 1.08 Å and 2 C at 1.37 to 1.41 Å (C–C–C 113 to 120°)", "C7": "1 H at 1.09 Å, 1 N at 1.34 Å and 1 C at 1.38 Å (N–C–C 124°)", "C9": "2 N at 1.34 and 1.38 Å and 1 C at 1.41 Å", "H1, H2, H3, H4, H5, H6, H7, H8, H9, H10, H11, H12, H13, H14 and H15": "1 C at 1.08 to 1.10 Å", "O": "1 C at 1.24 Å", "N1 and N2": "3 C at 1.36 to 1.46 Å", "N3": "2 C at 1.34 Å (119° apart)", "S": "2 C at 1.71 and 1.73 Å (92° apart)"}, "lowest_mixture_of_other_formulas": [{"formula": "C", "share_of_atoms": 0.397}, {"formula": "(NH4)2S", "space_group": "Fm-3m", "share_of_atoms": 0.324, "formation_energy_eV_per_atom": -0.377, "structure_is_from": "OQMD"}, {"formula": "NH3·H2O", "space_group": "Pbca", "share_of_atoms": 0.206, "formation_energy_eV_per_atom": -0.675}, {"formula": "CH4", "space_group": "I-43m", "share_of_atoms": 0.073, "formation_energy_eV_per_atom": -0.258, "structure_is_from": "the Materials Project"}], "energy_above_that_mixture_meV_per_atom": 205}, "measured": ["Measured at 120 K: a = 6.278 Å, b = 7.574 Å, c = 13.906 Å and β = 101.88° (Crystal Structure Report Archive 631, 2009; COD 1520438). The relaxed volume is 4.9% smaller. In the measured cell, the relaxed fractional coordinates put every atom but H within 0.09 Å of its measured place, and every H within 0.22 Å. A measured place of H is often rough, above all where it was found with X-rays, which hardly see H and put it too near the atom that it is bonded to."], "notes_on_the_results": {"notes": ["DFT reaches this structure both by itself and after a learned potential has taken the relaxation's first steps. No distortion of lower symmetry was looked for, except any that an order of spins or orbitals brings, so the crystal may be unstable against one.", "The strongest bonds, judged by their lengths, form separate C₁₄H₁₅ON₃S groups, and the shortest contact between those is H–H at 2.15 Å. Between atoms other than H it is C–O at 2.95 Å.", "No moments survive from a start with parallel spins.", "The band gap is indirect, from the zone-boundary point k = (0.5, 0, 0) to Γ. The least direct gap lies at Γ. Here k is in the reciprocal axes of the conventional cell."]}, "run_times": {"relaxation_and_ground_state": ["The learned potential PET-MAD, first guess at the structure, which DFT may not use (68 atoms): 83 s on 4 vCPUs (AMD EPYC).", "r²SCAN+rVV10 single point, 2 runs (68 atoms, 16 k-points, spin-polarised): 18 to 23 s each on 16 vCPUs (AMD EPYC).", "r²SCAN+rVV10 relaxation, 5 runs (68 atoms): from 16 s (16 k-points, 2 steps) to 63 s (16 k-points, 19 steps) on 16 vCPUs (AMD EPYC), summing to 2.8 min.", "r²SCAN+rVV10 single point with band energies, 2 runs (68 atoms, 16 k-points): 16 s (bands at 16 k-points) and 32 s (bands at 56 k-points) on 16 vCPUs (AMD EPYC).", "Together these used 73 vCPU-minutes."]}}